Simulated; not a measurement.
{"formula": "ZnCl2", "space_group": "I-42d", "property": "infrared spectrum", "method": {"name": "r²SCAN+rVV10, from the harmonic vibrations at Γ and the Born charges, with the response to a field in r²SCAN", "program": "dft", "known_error": "In our tests of r²SCAN on 200 measured infrared and Raman lines of 41 crystals, half of the frequencies were within 1.6% and nine in ten within 7%, soft ones worst, but no intensity was compared with a measurement."}, "notes": ["By symmetry, the optical modes are A1 + 2B1, seen in Raman spectra alone; 2B2 + 4E, seen in both Raman and infrared spectra; and 2A2, seen in neither.", "The lines are at their harmonic, transverse frequencies. Stability away from Γ wasn't calculated. Intensities are areas, averaged over directions and for a mole of the formula as it's written. A relative one has the largest as 100, and is null where symmetry forbids the line. Brackets give the direction of the field that is absorbed. Only the main shares of the kinetic energy are given.", "The remaining notes are on the crystal's structure and ground state.", "The gap of a halide in r²SCAN+rVV10 is typically 25 to 35% too narrow, by our tests."], "structure": {"cell": {"a": 5.287, "c": 10.303}, "sites": [["Zn", "4a", 0, 0, 0], ["Cl", "8d", 0.2503, 0.25, 0.125]], "relaxed_in": "r²SCAN+rVV10", "starting_structure": "a calculated one from the Materials Project"}, "values": {"infrared_active_lines": 6, "strongest_line_cm-1": 267, "its_intensity_km_per_mol": 180, "total_intensity_km_per_mol": 374, "highest_polar_longitudinal_frequency_cm-1": 327, "lines": [{"frequency_cm-1": 82, "symmetry": "E (⊥ c)", "relative_intensity": 5, "raman_active": true, "kinetic_energy": "Cl 85%"}, {"frequency_cm-1": 100, "symmetry": "E (⊥ c)", "relative_intensity": 5, "raman_active": true, "kinetic_energy": "Zn 67%, Cl 33%"}, {"frequency_cm-1": 105, "symmetry": "B2 (∥ c)", "relative_intensity": 18, "raman_active": true, "kinetic_energy": "Cl 72%, Zn 28%"}, {"frequency_cm-1": 121, "symmetry": "A2", "relative_intensity": null, "raman_active": false, "kinetic_energy": "Cl 100%"}, {"frequency_cm-1": 130, "symmetry": "B1", "relative_intensity": null, "raman_active": true, "kinetic_energy": "Zn 66%, Cl 34%"}, {"frequency_cm-1": 234, "symmetry": "A1", "relative_intensity": null, "raman_active": true, "kinetic_energy": "Cl 100%"}, {"frequency_cm-1": 267, "symmetry": "E (⊥ c)", "relative_intensity": 100, "raman_active": true, "kinetic_energy": "Cl 55%, Zn 45%", "motion": "stretches Zn–Cl"}, {"frequency_cm-1": 280, "symmetry": "B2 (∥ c)", "relative_intensity": 64, "raman_active": true, "kinetic_energy": "Cl 76%, Zn 24%", "motion": "stretches Zn–Cl"}, {"frequency_cm-1": 283, "symmetry": "B1", "relative_intensity": null, "raman_active": true, "kinetic_energy": "Cl 66%, Zn 34%", "motion": "stretches Zn–Cl"}, {"frequency_cm-1": 296, "symmetry": "E (⊥ c)", "relative_intensity": 16, "raman_active": true, "kinetic_energy": "Cl 75%, Zn 25%", "motion": "stretches Zn–Cl"}, {"frequency_cm-1": 307, "symmetry": "A2", "relative_intensity": null, "raman_active": false, "kinetic_energy": "Cl 100%", "motion": "stretches Zn–Cl"}]}, "ground_state": {"method": "r²SCAN+rVV10", "program": "dft", "energy_above_hull_meV_per_atom": 0, "magnetic_order": "none"}, "notes_on_the_results": {"notes": ["Only a few kinds of bond are examined in naming a mode's motion, so it may also stretch others. The measured lines, matched by symmetry and order, are as quoted by Sen et al. (arXiv:cond-mat/0509329).", "The Born charges, as means over directions and each element's atoms, are 1.98 for Zn and −0.99 for Cl. A line's dipole needn't follow from the mean Born charges, since their principal values run from −1.62 to −0.54 for Cl."]}, "run_times": {"this_property": ["r²SCAN+rVV10 finite-difference Γ-point phonons with their ground state (6 atoms, 75 k-points): 14 s on 16 vCPUs (AMD EPYC).", "r²SCAN DFPT permittivity and Born charges with their ground state (6 atoms, 75 k-points, further k-points of its own for the field's response): 12 s on 4 vCPUs (AMD EPYC).", "Together these used 4.5 vCPU-minutes."]}}